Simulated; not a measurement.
{"step": "SiHBr3* → SiHBr2* + Br*", "face": "Mo(110)", "about": "Part of a network of reactions for the thermal atomic layer deposition of Mo on itself. The slab was cut from the crystal at rev-vdW-DF2's lattice (a = 3.149 Å), and is 6.7 Å thick, with its lowest 50% of atoms held. In rev-vdW-DF2's tests of this slab with Cl, CO and an adatom, a finer k-mesh than the energies' moved an energy of adsorption by up to 0.03 eV (1.5%), a wider cell (where the site was the same) by 0.02 eV (0.8%), and more held layers by 0.02 eV (0.9%), where the percentages are of those energies' mean size. ", "method": "Plane-wave PAW DFT in our DFT code. rev-vdW-DF2 made the structures and vibrations, from starts that learned potentials proposed, and r²SCAN+rVV10, optB88-vdW and RPBE are single points on those structures. optB88-vdW is close kin to rev-vdW-DF2, so their agreement shows little, and RPBE has no dispersion, so it binds large fragments too weakly. A star marks what is adsorbed. Each fragment is alone in its cell on a clean face, where a film that grows is crowded and rough. Energies are electronic, with no zero-point energy unless they say so. The slab is Mo64, with its lowest 32 atoms held, in a cell of 1.12 nm² by 25 Å, with a dipole correction. Its k-mesh is 2×2 shifted for structures and 3×3 for energies, which are extrapolated from a Gaussian smearing of 0.2 eV. Each energy had a search for lower electronic states. rev-vdW-DF2's also tested for a magnet, and the other methods have spin only where it found one. Wavenumbers are with the slab held still, so by the reduced mass the stretch of a bond to one of its atoms is too low, by up to about half where that atom is much the lighter. Reactants and products are each at their lowest found, and apart, from runs that aren't among those timed here. For a metal complex that any cycle doses, a whole silane, H2, O2, O3 and N2O, that is only among the forms in which it lands from the gas. Free molecules and solids were relaxed in rev-vdW-DF2 too, in cells and meshes of their own, and each method has one cutoff for them and the slab. Atoms count as bonded within 1.22 times the sum of their covalent radii plus 0.1 Å, and hollows of different stacking aren't told apart.", "search": "The learned potential PET-MAD began 18 scans and 40 guesses with the bonds half made, and refined the lowest, which it also tried at 24 other places. Another learned potential climbed from 32 copies of the lowest tops. DFT tried 2 of the lowest paths, and a lower one may exist. Moves between sites and conformers are taken to be faster than the step. One calculator jumped between all these structures, which is the likely cause of any warning on its trajectory's energy.", "known_errors": ["Against 15 barriers of small molecules on Ru, Rh, Ir and NiAl, derived from measurements (three are those of functionals that match molecular beams, one of them RPBE), the mean absolute error was 0.41 eV (46% of the mean size) in rev-vdW-DF2, 0.50 (55%) in r²SCAN+rVV10, 0.35 (39%) in optB88-vdW and 0.16 (18%) in RPBE. On average rev-vdW-DF2 put the 7 from the gas 0.56 eV (77%) too low, the 5 splittings on the surface 0.29 eV (31%) too low and the 3 recombinations 0.28 eV (22%) too high. In rev-vdW-DF2, 29 differences between them of over 0.2 eV (0.87 on average) were 58% off, and 86% had the right sign. So rev-vdW-DF2 missed our pass mark (0.2 eV and 25%, with differences under 50% off and 85% right in sign). RPBE met it. Trends between faces are barely tested. No measured case had a halogen, a precursor or a large ligand, or was on Mo or a silicide.", "A random 162 steps were searched again on PET-MAD alone, about three times as hard and from another seed. In rev-vdW-DF2 its top was over 0.1 eV lower (about 14% of a typical barrier) in 24, and that much higher in 11. Only 10 of the lower ones were converged saddles that lead to the products, and those were at most 0.5 eV lower.", "As a test of the program alone, VASP made r²SCAN+rVV10 single points on the same structures for 1099 steps of smaller fragments without spin. Its barriers differed from our DFT code's by a mean 0.004 eV (0.6% of their mean size), and by at most 0.03."], "outcome": "The top is a saddle that was converged on DFT's forces, with a negative curvature along its mode. DFT relaxations from its two sides gave the structures before and after it. Those could stop at 0.05 eV/Å, so either may be a shelf and no true minimum.", "top_above_the_reactants_eV": {"rev-vdW-DF2": 0.0, "r²SCAN+rVV10": 0.03, "optB88-vdW": 0.0, "RPBE": 0.02, "range": "0.03 eV, of values near zero (0.03 eV without RPBE)"}, "top_above_the_free_molecule_eV": {"rev-vdW-DF2": -1.01, "r²SCAN+rVV10": -1.05, "optB88-vdW": -1.04, "RPBE": 0.34, "range": "1.39 eV, 162% of their mean size (0.04 eV without RPBE)", "signs": "differ, but only by RPBE's"}, "reaction_energy_eV": {"rev-vdW-DF2": -2.63, "r²SCAN+rVV10": -2.94, "optB88-vdW": -2.5, "RPBE": -2.58, "range": "0.44 eV, 17% of their mean size (0.44 eV without RPBE)", "signs": "agree"}, "rates": {"about": "By transition-state theory, at kT/h over the highest in free energy of the top and the two sides, with no tunnelling, diffusion or count of equivalent paths. Where two fragments meet, a constant is per site, and is to be multiplied by both coverages. The adsorbate's atoms vibrate harmonically on a rigid slab, with imaginary modes and those under 50 cm⁻¹ raised to that, which understates the entropy of what is loosely bound.", "°C": [200, 300, 400], "forward": {"rev-vdW-DF2_zero_point_change_to_the_top_eV": -0.02, "rev-vdW-DF2_prefactor_over_the_top_at_300_°C_per_s": "2.8e+12", "log10_rate_constant_per_s": {"rev-vdW-DF2": [12.6, 12.6, 12.6], "r²SCAN+rVV10": [12.3, 12.4, 12.4], "optB88-vdW": [12.6, 12.6, 12.6], "RPBE": [12.4, 12.4, 12.4], "range": [0.3, 0.2, 0.2], "range_without_RPBE": [0.3, 0.2, 0.2]}}, "backward": {"rev-vdW-DF2_zero_point_change_to_the_top_eV": -0.01, "rev-vdW-DF2_prefactor_over_the_top_at_300_°C_per_s": "7.2e+12", "log10_rate_constant_per_s": {"rev-vdW-DF2": [-15.1, -10.2, -6.8], "r²SCAN+rVV10": [-18.7, -13.1, -9.2], "optB88-vdW": [-13.8, -9.1, -5.8], "RPBE": [-14.7, -9.9, -6.5], "range": [4.9, 4.0, 3.4], "range_without_RPBE": [4.9, 4.0, 3.4]}}, "from_the_gas": {"about": "Of an ideal gas that is trapped at every collision, and then either leaves or takes this step, on 15 sites a nm².", "collisions_per_site_and_s_at_10_Pa": [4900.0, 4500.0, 4100.0], "log10_chance_per_collision": {"rev-vdW-DF2": [0.0, 0.0, 0.0], "r²SCAN+rVV10": [0.0, 0.0, 0.0], "optB88-vdW": [0.0, 0.0, 0.0], "RPBE": [-8.0, -7.2, -6.6], "range": [8.0, 7.2, 6.6], "range_without_RPBE": [0.0, 0.0, 0.0]}}}, "in_rev-vdW-DF2": {"apart": {"SiHBr3*": "Br to 1 Mo (×3)", "Br*": "Br to 3 Mo", "SiHBr2*": "Br to 1 Mo (×2); Si to 3 Mo; H to 1 Mo"}, "along_the_path": {"before": {"eV_against_the_top_on_the_structures_mesh": 0.0, "parting_Si2–Br5_Å": 2.29, "bonded": "Br to 1 Mo (×3)"}, "top": {"eV_against_the_top_on_the_structures_mesh": 0.0, "parting_Si2–Br5_Å": 2.35, "bonded": "Br to 1 Mo (×3)"}, "after": {"eV_against_the_top_on_the_structures_mesh": -1.49, "parting_Si2–Br5_Å": 4.76, "bonded": "Br to 2 Mo (×2); Br to 3 Mo"}}, "at_the_top": {"bonds_to_the_slab_Å": {"Br1–Mo(s)": [2.75], "Br4–Mo(s)": [2.75], "Br5–Mo(s)": [2.74]}, "own_bonds_Å": {"Br1–Si2": 2.29, "Si2–H3": 1.5, "Si2–Br4": 2.29, "Si2–Br5": 2.35}, "bader_charge_e": -0.31, "bader_charges_e": {"Br1": -0.62, "Si2": 2.09, "H3": -0.6, "Br4": -0.62, "Br5": -0.57}, "work_function_eV": {"clean": 4.84, "with_it": 3.94}, "d_band_centre_of_the_bonded_atoms_when_clean_eV": -0.21, "largest_move_of_a_slab_atom_Å": 0.07, "wavenumbers_cm-1": "31i 26 38 39 76 78 92 95 116 166 298 343 499 557 2063", "structure_Å": "Br1 0.00 0.00 2.80; Si2 1.95 0.88 3.62; H3 1.90 0.91 5.12; Br4 2.12 3.01 2.80; Br5 3.69 -0.35 2.63; Mo(s) 0.28 0.10 0.06; Mo(s) 2.13 2.71 0.07; Mo(s) 3.01 0.13 0.02"}}, "notes": ["SiHBr3* is taken as it lands from the gas, with no full bond from its Si to the slab. A form with one may be much lower, and may be the one in which it lands on another face.", "In RPBE the reactant lies above the free molecule at this structure, so that method's rates here mean little."], "doubts": ["Some of these results are doubtful; see the notes after them."], "notes_on_the_results": {"doubts": ["On PET-MAD the molecule broke as it landed in 73 of 112 tries, so it probably also has a faster way to split than this one."]}, "run_times": ["a search for a fragment's poses with the learned potential PET-MAD (69 atoms): 438 s on 16 vCPUs (AMD EPYC).", "a search for a step's saddles with the learned potential PET-MAD (69 atoms): 756 s on 16 vCPUs (AMD EPYC).", "rev-vdW-DF2 search for a saddle and its ends in our DFT code, with the learned potential PET-MAD choosing the steps, 2 runs (69 atoms): 420 to 904 s each on 16 vCPUs (AMD EPYC, Intel Xeon).", "rev-vdW-DF2 relaxation of a slab in our DFT code (64 atoms): 29 s on 16 vCPUs (AMD EPYC).", "rev-vdW-DF2 single point on a slab in our DFT code, with a search for lower electronic states, 3 runs (64 to 69 atoms): 20 to 284 s each on 16 vCPUs (AMD EPYC).", "r²SCAN+rVV10 single point on a slab in our DFT code, with a search for lower electronic states, 2 runs (64 to 69 atoms): 166 to 515 s each on 16 vCPUs (AMD EPYC, Intel Xeon).", "optB88-vdW single point on a slab in our DFT code, with a search for lower electronic states, 2 runs (64 to 69 atoms): 41 to 78 s each on 16 vCPUs (AMD EPYC, Intel Xeon).", "RPBE single point on a slab in our DFT code, with a search for lower electronic states, 2 runs (64 to 69 atoms): 45 to 147 s each on 16 vCPUs (AMD EPYC, Intel Xeon).", "searches for saddles and their ends with a learned potential, and not DFT (69 atoms): 21 s on one shared H100.", "rev-vdW-DF2 force constants of an adsorbate by finite differences in our DFT code (69 atoms): 364 s on 16 vCPUs (AMD EPYC)."]}